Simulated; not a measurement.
{"formula": "ZrB12", "space_group": "Fm-3m", "property": "a calculation that gave no result", "of": "relaxed structure and ground state", "method": {"name": "AM05", "program": "VASP 6.6.1", "in_general": "The crystal is relaxed with density functional theory in VASP, a plane-wave PAW code, using AM05, a GGA functional, with spin. DFT starts from a learned potential's guess (PET-MAD or PET-OMat) where that lies near the starting structure, and from the starting structure too where the guess goes far. A few collinear magnetic orders are tried wherever a moment survives, and the relaxation keeps the starting symmetry unless such an order lowers it. All this is at 0 K, for perfectly ordered crystals, without zero-point energy, spin–orbit coupling, a Hubbard U or long-range dispersion forces. VASP gives the energies, forces and stresses, and our own optimiser moves the atoms and the cell, with the stress corrected for the finite cutoff."}, "notes": ["Its times may leave out other runs that it had begun."], "structure": {"relaxed_in": null, "starting_structure": "a measured one from the Crystallography Open Database", "before_relaxation": {"space_group": "Fm-3m", "cell": {"a": 7.408}, "sites": [["Zr", "4a", 0, 0, 0], ["B", "48i", 0.5, 0.1698, 0.1698]]}}, "notes_on_the_results": {"notes": ["The electrons did not reach self-consistency."]}, "run_times": {"this_calculation": ["VASP, AM05 single point (13 atoms, 4×4×4 k-mesh, spin-polarised, light settings): 4.1 min on 16 vCPUs (Intel Xeon).", "The learned potential PET-OMat, finite-difference Hessian to precondition DFT's relaxation (13 atoms): 13 s on 4 vCPUs (AMD EPYC).", "VASP, AM05 relaxation, with its SCF unconverged, 2 runs (13 atoms, 6×6×6 k-mesh): 30 s each on 16 vCPUs (AMD EPYC).", "VASP, check of an input that wasn't run, unfinished: 2 s on 16 vCPUs (AMD EPYC).", "Together these used 83 vCPU-minutes."]}}